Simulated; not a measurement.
{"formula": "YVPt2Sn2", "space_group": "Pmn2_1", "property": "band gap under pressure", "method": {"name": "r²SCAN, from cells of slightly less and more volume with the shape and atoms relaxed, at 0 K", "program": "dft", "known_error": "In our tests of r²SCAN on nine mostly stiff crystals without moments, the gap's dE/d ln V was on average 1.0 eV from the measured one and its dE/dP 7 meV per GPa, though a soft crystal's error per GPa can be many times that."}, "notes": ["The slopes leave out spin–orbit coupling, which can change them.", "The remaining notes are on the crystal's structure and ground state.", "In an intermetallic compound, boride, carbide or silicide of a transition metal, the gap in r²SCAN can be too wide as well as too narrow."], "caution": "Some of these results are doubtful; see the notes after them.", "values": {"gap_slope_with_pressure_meV_per_GPa": 0.2, "gap_slope_with_log_volume_eV": -0.02, "least_direct_gap_slope_with_log_volume_eV": -0.75, "hydrostatic_bulk_modulus_GPa": 125}, "structure": {"cell": {"a": 4.481, "b": 8.932, "c": 6.383}, "sites": [["Y", "2a", 0, 0.1227, 0], ["V", "2a", 0, 0.62, 0.0131], ["Pt", "2a", 0, 0.3926, 0.2721], ["Pt", "2a", 0, 0.846, 0.2325], ["Sn", "2a", 0, 0.1343, 0.4928], ["Sn", "2a", 0, 0.6209, 0.5309]], "relaxed_in": "r²SCAN", "starting_structure": "a calculated one from the Open Quantum Materials Database"}, "ground_state": {"method": "r²SCAN", "program": "dft", "energy_above_hull_meV_per_atom": 37, "band_gap_eV": 0.41, "band_gap_with_spin_orbit_eV": 0.36, "magnetic_order": "none"}, "notes_on_the_results": {"notes": ["With 2% less and more volume (steps of 0.02 in ln V), and the shape and atoms relaxed, the pressure changes by +2.62 and −2.38 GPa, which is a bulk modulus of 125 GPa. Each 1% of volume changes a by 0.29%, b by 0.38% and c by 0.33%.", "The r²SCAN gap changes by +2 meV when squeezed and by +1 meV when stretched, so dE/d ln V is −0.02 eV and dE/dP is 0.2 meV per GPa. The two sides differ, so that slope is rough.", "The least direct gap changes by +15 meV when squeezed and by −15 meV when stretched, so its dE/d ln V is −0.75 eV and its dE/dP is 6.0 meV per GPa.", "A slope of under 1 eV in the volume is within the method's error, so even its sign is unsure."]}, "run_times": {"this_property": ["r²SCAN relaxation in a fixed cell, 6 runs (12 atoms, 144 k-points): from 10 s (1 step) to 24 s (4 steps) on 16 vCPUs, summing to 1.7 min.", "r²SCAN single point with band energies, 3 runs (12 atoms, 96 k-points, bands at 38 k-points): 31 s each on 4 vCPUs (Intel Xeon), summing to 93 s.", "Together these used 34 vCPU-minutes."]}}